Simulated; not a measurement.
{"material": "amorphous H₄₀Si₃₀N₂₀O₁₀ at 2.102 g/cm³", "nominal_atomic_percent": {"H": 40.0, "N": 20.0, "O": 10.0, "Si": 30.0}, "how_its_cells_were_made": "Learned potentials (NEPs) cooled 6 melts of about 140 atoms (starting temperature 3500 to 4000 K) at 7.7 to 33 K/ps, at the stated density. Of several coolings of each, the amorphous one of lowest energy was annealed by the learned potential PET-MAD. The amorphous ones were 6 from the NEP fitted to PBEsol. VASP, in r²SCAN+rVV10 without spin, then relaxed each glass's atoms at 0 K. Springs hindered gas molecules from forming while it was hot, and O from bonding to C or H. The density is an input. So fast a quench leaves far more dangling bonds than a real film has, and the composition may really crystallise or unmix.", "cell": "Number 2 of 6. One cell's values scatter about the glass's.", "atoms_in_the_cell": {"H": 56, "N": 28, "O": 14, "Si": 42}, "structure": {"method": "A learned potential's quench, last relaxed in r²SCAN+rVV10 by our DFT code.", "cubic_cell_side_angstrom": 11.353, "positions_angstrom": {"H": [[4.51, 7.13, 8.14], [2.28, 10.49, 6.88], [2.68, 4.83, 5.06], [0.71, 4.49, 7.23], [6.07, 0.37, 4.47], [2.33, 3.41, 6.48], [3.64, 0.94, 6.05], [5.29, 11.19, 7.62], [9.38, 8.34, 1.12], [1.32, 8.13, 8.68], [0.34, 6.16, 4.46], [9.4, 5.95, 5.23], [0.04, 9.62, 10.23], [4.88, 9.22, 6.39], [9.28, 8.84, 8.07], [4.48, 7.57, 0.85], [11.12, 10.19, 2.95], [6.96, 5.77, 2.44], [8.03, 8.2, 10.49], [7.81, 4.55, 5.82], [11.21, 2.63, 6.67], [11.35, 5.63, 1.74], [1.28, 9.82, 4.76], [4.32, 10.02, 0.38], [4.71, 1.49, 9.02], [3.33, 7.59, 4.13], [10.88, 0.32, 7.2], [10.92, 0.71, 4.29], [4.87, 4.09, 9.87], [6.5, 8.78, 9.35], [9.22, 10.73, 9.03], [2.08, 11.13, 0.02], [7.18, 7.14, 1.18], [2.02, 8.22, 6.4], [1.08, 8.14, 3.06], [9.83, 4.87, 7.93], [10.04, 7.72, 9.53], [3.27, 8.58, 8.56], [9.19, 10.51, 1.96], [7.01, 7.94, 5.69], [7.91, 10.27, 10.96], [1.28, 0.98, 5.62], [0.62, 9.78, 1.17], [3.16, 2.68, 10.37], [7.25, 11.25, 6.89], [2.28, 6.92, 1.46], [0.64, 10.95, 8.92], [0.11, 9.52, 7.11], [4.28, 2.99, 7.83], [5.65, 9.74, 4.13], [2.28, 0.56, 3.68], [11.01, 3.19, 4.47], [3.46, 5.38, 6.9], [5.98, 8.82, 11.18], [9.65, 4.53, 3.03], [0.13, 0.46, 1.57]], "N": [[2.46, 8.77, 10.98], [8.99, 1.52, 5.87], [7.18, 1.05, 9.61], [3.88, 9.35, 8.8], [6.24, 1.27, 4.91], [9.53, 2.04, 8.63], [7.0, 2.53, 7.31], [7.74, 4.02, 9.55], [3.8, 2.75, 3.74], [4.58, 5.43, 3.39], [2.11, 1.49, 8.1], [6.63, 8.96, 8.36], [2.63, 0.1, 10.57], [7.88, 8.36, 6.0], [6.4, 3.31, 2.97], [9.06, 2.0, 3.13], [3.32, 6.04, 10.53], [2.46, 1.69, 1.37], [0.37, 5.78, 9.54], [10.36, 8.38, 4.67], [11.15, 6.89, 6.94], [0.56, 1.67, 10.59], [0.07, 3.02, 1.87], [5.04, 1.29, 0.12], [7.86, 8.54, 3.31], [9.06, 5.93, 11.09], [5.99, 5.11, 7.65], [6.3, 6.21, 10.29]], "O": [[7.12, 1.03, 1.76], [10.11, 3.53, 10.77], [8.05, 3.52, 0.96], [5.16, 4.73, 0.9], [1.54, 4.35, 0.13], [2.07, 4.63, 2.7], [8.07, 6.65, 8.29], [5.17, 6.81, 5.7], [4.6, 0.52, 2.65], [9.44, 0.93, 11.04], [5.44, 3.72, 5.48], [2.32, 4.1, 8.95], [8.84, 10.66, 4.51], [0.07, 7.49, 0.22]], "Si": [[3.21, 1.38, 2.9], [1.42, 0.73, 9.44], [3.11, 7.34, 0.32], [10.29, 2.04, 10.19], [7.62, 6.96, 11.15], [8.42, 9.25, 1.8], [2.81, 3.06, 7.82], [7.06, 5.51, 8.9], [4.71, 6.12, 7.1], [2.31, 0.59, 6.6], [5.68, 0.39, 1.4], [9.45, 0.82, 4.37], [3.69, 9.98, 10.36], [10.2, 1.63, 7.08], [4.89, 5.27, 10.74], [0.83, 8.24, 7.29], [0.33, 9.15, 3.84], [6.63, 4.01, 6.53], [1.88, 5.13, 10.1], [5.2, 9.71, 7.75], [8.69, 4.25, 11.0], [8.76, 9.02, 4.68], [3.42, 1.62, 11.32], [3.24, 4.4, 3.77], [10.53, 6.69, 10.45], [8.44, 11.35, 10.12], [6.25, 9.54, 1.08], [0.74, 1.69, 1.04], [0.91, 4.5, 1.6], [10.62, 6.78, 5.29], [11.19, 5.46, 7.9], [7.33, 1.21, 6.25], [7.69, 2.47, 2.19], [7.8, 2.45, 8.81], [5.51, 0.57, 9.88], [5.46, 2.66, 4.25], [4.69, 6.98, 4.13], [8.02, 8.21, 7.7], [10.29, 3.2, 3.17], [0.78, 8.95, 11.32], [6.11, 8.63, 3.22], [5.84, 4.83, 2.38]]}}, "density": {"method": "It's an input.", "g_per_cm3": 2.1}, "pressure": {"method": "The static pressure at that density, in r²SCAN+rVV10 by our DFT code.", "known_error": "It was within 1.5 GPa of VASP's in 19 films. It depends on the quench, and isn't a prediction of a deposited film's stress.", "gpa": 2.8}, "thermal_conductivity": {"method": "Calculated by the harmonic theory of Allen and Feldman, in r²SCAN+rVV10 without spin, by our plane-wave PAW DFT code. That relaxed the cell's atoms again at its volume, to 0.003 eV/Å, and found its force constants by perturbation theory, at 500 eV and the k-point (¼, ¼, ¼). They were interpolated to 4×4×4 wavevectors, with the long-ranged forces of the Born charges. A mode's diffusivity sums its couplings to the others by the heat flux, and we gave that sum's delta function a Gaussian's standard deviation of 1.7 meV, which is four spacings of the lower half of the modes. The modes have Bose–Einstein statistics, and the structure is frozen at every temperature. Anharmonicity, the long free paths of sound waves, any electrons' heat and a film's interfaces are left out.", "known_error": "It failed its check, and can read far too low. For 17 films of silicon nitride, silicon and carbon at room temperature, it gave a median 0.7 of the measured value, and 0.4 to 1.0 for eight in ten. It told them apart no better than one constant does. Hydrogenated silicon came out at a third of the measured value, and a bulk diamond-like carbon at under a tenth. Three carbon films read 0.8 to 1.5 at room temperature, and 0.4 to 0.9 at 100 K.", "cautions": ["Some of these results are doubtful; see the notes after them."], "at_300_k_w_per_m_k": 0.663, "along_x_y_and_z_at_300_k_w_per_m_k": [0.665, 0.573, 0.752], "by_temperature_w_per_m_k": {"100 K": 0.335, "150 K": 0.456, "200 K": 0.542, "250 K": 0.609, "300 K": 0.663, "400 K": 0.743, "500 K": 0.794, "600 K": 0.829}, "notes_on_the_results": {"cautions": ["In this cell, some interpolated modes away from Γ are imaginary, and are left out."]}}, "dielectric_response": {"method": "Perturbation theory in r²SCAN+rVV10 by our DFT code, on a shifted 2×2×2 mesh, with the ions' part from the harmonic modes at Γ. One soft mode can dominate that part in a cell.", "known_error": "These weren't checked against measurements, and defect levels in a quenched cell's gap can inflate them. In 16 cells the electronic constant was a median 7% above that of a method in VASP, and the static one 11%.", "electronic_dielectric_constant": 3.36, "static_dielectric_constant": 5.51, "mean_born_charges_e": {"H": -0.35, "N": -2.21, "O": -1.98, "Si": 2.61}}, "run_times": ["r²SCAN+rVV10 relaxation, perturbation theory with a field and Allen–Feldman sums in our DFT code (140 atoms): 1,533 s on 16 vCPUs (AMD EPYC)."]}